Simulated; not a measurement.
{"formula": "NaGeTcO5", "space_group": "C2/c", "property": "relaxed structure and formation energy", "method": {"name": "r²SCAN", "program": "dft", "known_error": "On oxides and halides in our tests, it missed measured formation enthalpies by 0.07 eV per atom and volumes by 1% on average. Its competing phases and elements may have used any of our builds. Put on one zero, their energies agreed within 0.13 meV per atom in nine of ten, but about one magnetic run in fifty ended in another state."}, "notes": ["A learned potential took the relaxation's first steps, and DFT finished it. No distortion of lower symmetry was looked for, except any that an order of spins or orbitals brings, so the crystal may be unstable against one.", "The hull is built from a list of measured and predicted phases of these elements, in the same method. Most of those were relaxed by a learned potential and then loosely by DFT, which in a few left the potential's cell as it was.", "In our tests the cohesive energies of 22 transition metals missed by 0.4 eV per atom on average, and a compound carries its elements' errors in proportion.", "The density takes Tc's mass number as 98.", "A label such as O1 counts that element's sites, in the structure's order.", "Our list of phases has no other structure of this formula, so none was compared.", "Technetium has no stable isotope, so this crystal is radioactive.", "Without a U, r²SCAN can turn an insulating oxide or halide with moments into a metal.", "r²SCAN can give a metal moments that are too large, or that the real one lacks, and can choose the wrong order."], "caution": "Some of these results are doubtful; see the notes after them.", "structure": {"cell": {"a": 6.723, "b": 8.878, "c": 7.211, "beta": 114.68}, "sites": [["Na", "4e", 0, 0.3304, 0.25], ["Ge", "4e", 0, 0.6873, 0.25], ["Tc", "4a", 0, 0, 0], ["O", "4e", 0, 0.0556, 0.25], ["O", "8f", 0.1083, 0.2038, 0.6109], ["O", "8f", 0.195, 0.4366, 0.9172]], "relaxed_in": "r²SCAN", "before_relaxation": {"source": "a calculated one from the Alexandria database", "space_group": "C2/c", "cell": {"a": 6.819, "b": 9.007, "c": 7.311, "beta": 114.92}, "sites": [["Na", "4e", 0, 0.3292, 0.25], ["Ge", "4e", 0, 0.688, 0.25], ["Tc", "4a", 0, 0, 0], ["O", "4e", 0, 0.0521, 0.25], ["O", "8f", 0.1059, 0.2048, 0.6081], ["O", "8f", 0.1948, 0.4368, 0.9163]]}}, "values": {"formation_energy_eV_per_atom": -1.77, "energy_above_hull_meV_per_atom": 44, "cohesive_energy_eV_per_atom": 4.95, "band_gap_eV": 0.0, "states_at_fermi_level_per_eV_per_atom": 0.06, "unenhanced_sommerfeld_coefficient_mJ_per_K2_per_mol_of_atoms": 0.15, "density_g_per_cm3": 4.65, "volume_Å3_per_atom": 12.22, "magnetic_order": "antiferromagnetic", "kind_of_order_is_decided_in_this_method": true, "net_moment_μB_per_formula_unit": 0.0, "dimensions_of_bonding": 3, "is_polar": false, "nearest_neighbours_Å": {"Ge–O": 1.75, "Tc–O": 1.87, "Na–O": 2.41}, "neighbours": {"Na": "7 O at 2.41 to 2.64 Å", "Ge": "4 O at 1.75 Å [GeO₄ tetrahedron, angles 102 to 113°]", "Tc": "6 O (2 at 1.87, 2 at 1.96 and 2 at 1.99 Å) [TcO₆ octahedron]", "O1": "2 Tc at 1.87 Å (149° apart) and 1 Na at 2.44 Å", "O2": "1 Ge at 1.75 Å, 1 Tc at 1.99 Å (Ge–O–Tc 124°) and 2 Na at 2.41 and 2.64 Å", "O3": "1 Ge at 1.75 Å, 1 Tc at 1.96 Å (Ge–O–Tc 141°) and 1 Na at 2.48 Å"}, "shortest_distances_of_other_pairs_Å": {"Na–Ge": 3.17, "Ge–Tc": 3.31, "Na–Tc": 3.43, "Tc–Tc": 3.61, "Ge–Ge": 3.93}, "lowest_mixture_of_other_formulas": [{"formula": "Na4Ge9O20", "space_group": "I4_1/a", "share_of_atoms": 0.393, "formation_energy_eV_per_atom": -1.894, "structure_is_from": "the Materials Project"}, {"formula": "TcO2", "space_group": "P2_1/c", "share_of_atoms": 0.25, "formation_energy_eV_per_atom": -1.667, "structure_is_from": "the Materials Project"}, {"formula": "NaTcO4", "space_group": "I4_1/a", "share_of_atoms": 0.25, "formation_energy_eV_per_atom": -1.777, "structure_is_by_analogy": true}, {"formula": "Na2GeO3", "space_group": "Cmc2_1", "share_of_atoms": 0.107, "formation_energy_eV_per_atom": -1.948, "structure_is_from": "the Materials Project"}], "energy_above_that_mixture_meV_per_atom": 44}, "notes_on_the_results": {"notes": ["The states at the Fermi level are averaged over about 0.1 eV. Its bands overlap so little that this average may be what gives it most of them, so they and the Sommerfeld coefficient are only rough.", "Through its 7 O, Na shares edges with 2 Na, 1 Ge and 4 Tc, and corners with 4 Ge. Through its 4 O, Ge shares an edge with 1 Na, and corners with 4 Na and 4 Tc. Through its 6 O, Tc shares edges with 4 Na, and corners with 4 Ge and 2 Tc (Tc–O–Tc 149°).", "The formation energy is relative to bcc Na, diamond Ge, hcp Tc and O₂ molecules.", "Any gap is under 0.05 eV, as the valence and conduction bands touch or nearly do."]}, "run_times": {"relaxation_and_ground_state": ["The learned potential PET-MAD, first guess at the structure, which DFT may not use (16 atoms): 19 s on 4 vCPUs (AMD EPYC).", "r²SCAN single point, 2 runs (16 atoms): 15 s (96 k-points, light settings) and 22 s (48 k-points, spin-polarised) on 4 vCPUs (Intel Xeon).", "r²SCAN single point, 20 runs (spin-polarised): from 7 s (16 atoms, 120 k-points, light settings) to 95 s (32 atoms, 240 k-points) on 16 vCPUs (Intel Xeon), summing to 8.8 min.", "r²SCAN relaxation, 4 runs (spin-polarised): from 1.7 min (16 atoms, 245 k-points, 8 steps) to 4.2 min (32 atoms, 64 k-points, 11 steps) on 16 vCPUs (Intel Xeon), summing to 11 min.", "r²SCAN single point with band energies, 3 runs (32 atoms, 240 k-points, spin-polarised): from 2.0 min (bands at 43 k-points) to 2.6 min (bands at 30 k-points) on 16 vCPUs (Intel Xeon), summing to 6.6 min.", "Together these used 7.2 vCPU-hours."]}}